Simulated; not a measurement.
{"formula": "Cs3PtH5", "space_group": "P4/mbm", "property": "Seebeck coefficient against doping and temperature", "of": {"carriers": "holes"}, "method": {"name": "Boltzmann equation at a constant relaxation time, on r²SCAN's bands with spin–orbit coupling", "program": "The DFT code and BoltzTraP2 26.3.1", "known_error": "In our only tests with gaps over 1 eV in r²SCAN, on three oxides and TiCoSb, whose gaps reach 2.2 eV, it fell short of all 14 measured coefficients, typically by a third. Our checks add no k-points between the lines that a note describes, so a value can occasionally be off by several times what they show, above all where many bands cross near an edge, as in a supercell."}, "notes": ["Each mass is that of one parabolic band with as many holes and the same conductivity or Seebeck coefficient.", "The values without an axis are for grains of all orientations side by side.", "While one sign of carrier conducts, the coefficient depends on how the relaxation time changes with energy, and not on its length. The second set of values has scattering in proportion to the density of states, which in doped crystals missed measurements by more, nearly always falling short, and sometimes had the wrong sign.", "The highest power factor is sought among the dopings of 10¹⁷ to 10²¹ per cm³ that give the coefficient the carriers' own sign, and leave the Fermi level within 0.5 eV of the gap.", "Doping only moves the Fermi level in the static crystal's bands, which is crude at 10²¹ per cm³. Phonon drag and polarons are left out, and whether the crystal can be so doped or so heated isn't calculated.", "The remaining notes are on the crystal's structure and ground state.", "The gap in r²SCAN is typically 20 to 30% too narrow, by our tests."], "structure": {"cell": {"a": 8.142, "c": 6.247}, "sites": [["Cs", "2a", 0, 0, 0], ["Cs", "4h", 0.1842, 0.6842, 0.5], ["Pt", "2d", 0, 0.5, 0], ["H", "2b", 0, 0, 0.5], ["H", "8k", 0.3974, 0.8974, 0.1844]], "relaxed_in": "r²SCAN", "starting_structure": "a calculated one from the Materials Project"}, "values": {"net_doping_per_cm3": [1e+18, 1e+19, 1e+20, 1e+21], "seebeck_coefficient_microvolt_per_K": {"300 K": [458, 264, 100, 30], "600 K": [552, 355, 172, 56], "900 K": [611, 414, 224, 84]}, "seebeck_coefficient_with_scattering_by_density_of_states_microvolt_per_K": {"300 K": [408, 216, 63, -2], "600 K": [495, 299, 118, 2], "900 K": [547, 350, 161, 15]}, "seebeck_coefficient_by_axis_microvolt_per_K": {"a": {"300 K": [458, 264, 101, 32], "600 K": [553, 356, 173, 59], "900 K": [613, 415, 226, null]}, "c": {"300 K": [456, 262, 99, 25], "600 K": [549, 352, 169, 51], "900 K": [607, 410, 220, 80]}}, "conductivity_over_relaxation_time_1e18_per_ohm_m_s": {"300 K": [0.035, 0.35, 3.3, 22], "600 K": [0.032, 0.32, 3.0, 21], "900 K": [0.029, 0.28, 2.7, 18]}, "conductivity_over_relaxation_time_by_axis_1e18_per_ohm_m_s": {"a": {"300 K": [0.036, 0.35, 3.3, 23], "600 K": [0.033, 0.33, 3.1, 22], "900 K": [0.029, 0.29, 2.8, 19]}, "c": {"300 K": [0.035, 0.34, 3.2, 20], "600 K": [0.031, 0.31, 2.9, 19], "900 K": [0.027, 0.27, 2.6, 17]}}, "fermi_level_below_the_valence_band_top_eV": {"300 K": [-0.07, -0.01, 0.09, 0.37], "600 K": [-0.2, -0.08, 0.07, 0.35], "900 K": [-0.36, -0.18, 0.02, 0.31]}, "conductivity_mass_in_electron_masses": {"300 K": [0.8, 0.8, 0.86, 1.3], "600 K": [0.87, 0.88, 0.92, 1.3], "900 K": [0.99, 0.99, 1.0, 1.5]}, "seebeck_mass_in_electron_masses": {"300 K": [0.76, 0.76, 0.78, 0.99], "600 K": [0.79, 0.79, 0.81, 0.96], "900 K": [0.83, 0.83, 0.85, 0.97]}, "highest_power_factor_over_relaxation_time_1e10_W_per_m_K2_s": {"300 K": 3.4, "600 K": 9.3, "900 K": 16}, "doping_at_that_power_factor_per_cm3": {"300 K": 5e+19, "600 K": 2e+20, "900 K": 3e+20}, "seebeck_coefficient_at_that_power_factor_microvolt_per_K": {"300 K": 137, "600 K": 136, "900 K": 146}, "gap_of_these_bands_eV": 2.42}, "ground_state": {"method": "r²SCAN", "program": "dft", "energy_above_hull_meV_per_atom": 3, "magnetic_order": "none"}, "notes_on_the_results": {"notes": ["The bands have a gap of 2.42 eV, against a gap of 2.44 eV without spin–orbit coupling.", "Within 0.3 eV of their top, the valence bands have maxima at Z (one valley). Valleys with a barrier of under 15 meV between them count as one. Where two bands cross, the interpolation can make the crossing look like a valley.", "The sums count the calculated bands' states within 1.2 eV of the band edges, with BoltzTraP2's limit on the Fermi function's argument (fd._FD_XMAX) set to 60. For the second set, our script finds the mean squared velocity at each energy in bins of 0.005 meV, on up to eight randomly shifted k-meshes.", "BoltzTraP2 interpolated the bands from 232 k-points that symmetry leaves distinct, and misses further points near the edges by about 1 meV. The crystal's lattice planes lie up to 8.1 Å apart, so each k-point near a band edge was put on a line of 16 across the zone, at right angles to those planes. As a check, the sums were repeated with lines of half as many, with other random shifts. That changes the given tables of Seebeck coefficients and conductivities by 5% or less, with a coefficient's size taken as at least 86 μV/K and at most 500. Any that it changes by over 5%, or doesn't give, is null, as is an axis's coefficient wherever its conductivity is. So is any mass or power factor that rests on one, or itself changes by over 10%, or whose best doping isn't settled."]}, "run_times": {"this_property": ["r²SCAN+SOC single point with band energies, 4 runs (18 atoms, 24 k-points): from 26 s (bands at 18 k-points) to 9.3 min (bands at 157 k-points) on 16 vCPUs, summing to 13 min.", "BoltzTraP2, band interpolation and Boltzmann transport, 2 runs (18 atoms, 11 bands): 11 s (108 irreducible k-points) and 12 s (232 irreducible k-points) on 4 vCPUs (AMD EPYC).", "BoltzTraP2, band interpolation and search for valleys (18 atoms, 11 bands, 81 irreducible k-points): 2 s on 4 vCPUs (AMD EPYC).", "Together these used 3.4 vCPU-hours."]}}